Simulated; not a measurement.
{"formula": "PdSO4", "space_group": "C2/c", "property": "Seebeck coefficient against doping and temperature", "of": {"carriers": "electrons"}, "method": {"name": "Boltzmann equation at a constant relaxation time, on r²SCAN's bands with spin–orbit coupling", "program": "The DFT code and BoltzTraP2 26.3.1"}, "notes": ["BoltzTraP2 interpolated the bands from 136 k-points that symmetry leaves distinct, and misses further points near the edges by about 1 meV.", "Each mass is that of one parabolic band with as many electrons and the same conductivity or Seebeck coefficient. Those are of the electrons alone, and count the undoped crystal's own among them.", "The values without an axis are for grains of all orientations side by side. In so low a symmetry the axes are the conductivity's principal ones, which are found anew at each doping and temperature.", "While one sign of carrier conducts, the coefficient depends on how the relaxation time changes with energy, and not on its length. The second set of values has scattering in proportion to the density of states, which in doped crystals missed measurements by more, nearly always falling short, and sometimes had the wrong sign.", "Doping only moves the Fermi level in the static crystal's bands, which is crude at 10²¹ per cm³. Phonon drag and polarons are left out, and whether the crystal can be so doped or so heated isn't calculated.", "The remaining notes are on the crystal's structure and ground state.", "In our tests on compounds of Rh, Ir, Pd, Pt or Au with oxygen or a halogen, the gap in r²SCAN was typically 30 to 50% narrower than HSE06's, which may itself be too wide."], "caution": "Some of these results are doubtful; see the notes after them.", "structure": {"cell": {"a": 7.471, "b": 6.02, "c": 7.691, "beta": 99.67}, "sites": [["Pd", "4c", 0.25, 0.25, 0], ["S", "4e", 0, 0.0779, 0.25], ["O", "8f", 0.0135, 0.2173, 0.0932], ["O", "8f", 0.1682, 0.0577, 0.7856]], "relaxed_in": "r²SCAN", "starting_structure": "a calculated one from the Materials Project"}, "values": {"net_doping_per_cm3": [1e+18, 1e+19, 1e+20, 1e+21], "seebeck_coefficient_microvolt_per_K": {"300 K": [-673, -475, -280, -105], "600 K": [-747, -549, -351, -158], "900 K": [-751, -586, -388, -192]}, "seebeck_coefficient_with_scattering_by_density_of_states_microvolt_per_K": {"300 K": [-626, -428, -235, -70], "600 K": [-701, -503, -305, -114], "900 K": [-727, -543, -345, -149]}, "seebeck_coefficient_by_axis_microvolt_per_K": {"best conducting": {"300 K": [-677, -479, -284, -108], "600 K": [-750, -552, -354, -160], "900 K": [-747, -592, -394, -198]}, "second": {"300 K": [-674, -476, -280, -107], "600 K": [-750, -552, -354, -161], "900 K": [-753, -585, -387, -190]}, "third": {"300 K": [-664, -466, -270, -95], "600 K": [-737, -538, -341, -148], "900 K": [-758, -575, -377, -180]}}, "conductivity_over_relaxation_time_1e18_per_ohm_m_s": {"300 K": [0.0072, 0.072, 0.72, 7.1], "600 K": [0.0064, 0.064, 0.63, 5.8], "900 K": [0.0053, 0.05, 0.5, 4.5]}, "conductivity_over_relaxation_time_by_axis_1e18_per_ohm_m_s": {"best conducting": {"300 K": [0.0092, 0.093, 0.93, 9.5], "600 K": [0.0084, 0.084, 0.84, 7.8], "900 K": [0.0071, 0.068, 0.67, 6.1]}, "second": {"300 K": [0.0073, 0.073, 0.74, 7.3], "600 K": [0.0066, 0.066, 0.66, 6.1], "900 K": [0.0055, 0.052, 0.52, 4.8]}, "third": {"300 K": [0.005, 0.05, 0.5, 4.5], "600 K": [0.0041, 0.041, 0.41, 3.6], "900 K": [0.0032, 0.031, 0.3, 2.7]}}, "undoped_seebeck_coefficient_microvolt_per_K": {"900 K": -262}, "undoped_seebeck_coefficient_with_scattering_by_density_of_states_microvolt_per_K": {"900 K": -573}, "undoped_seebeck_coefficient_by_axis_microvolt_per_K": {"best conducting": {"900 K": -136}, "second": {"900 K": -297}, "third": {"900 K": -583}}, "undoped_conductivity_over_relaxation_time_1e18_per_ohm_m_s": {"900 K": 0.0014}, "undoped_conductivity_over_relaxation_time_by_axis_1e18_per_ohm_m_s": {"best conducting": {"900 K": 0.0021}, "second": {"900 K": 0.0014}, "third": {"900 K": 0.00068}}, "undoped_carriers_of_each_sign_per_cm3": {"900 K": 1.8e+17}, "fermi_level_above_the_conduction_band_bottom_eV": {"300 K": [-0.14, -0.08, -0.01, 0.08], "600 K": [-0.33, -0.21, -0.09, 0.05], "900 K": [-0.55, -0.37, -0.19, 0.0]}, "conductivity_mass_in_electron_masses": {"300 K": [3.9, 3.9, 3.9, 4.0], "600 K": [4.4, 4.4, 4.4, 4.8], "900 K": [5.6, 5.6, 5.7, 6.2]}, "seebeck_mass_in_electron_masses": {"300 K": [4.0, 4.0, 4.0, 3.8], "600 K": [3.6, 3.6, 3.5, 3.3], "900 K": [3.2, 3.2, 3.2, 3.0]}, "highest_power_factor_over_relaxation_time_1e10_W_per_m_K2_s": {"300 K": 8.4, "600 K": 15, "900 K": 17}, "doping_at_that_power_factor_per_cm3": {"300 K": 6e+20, "600 K": 8e+20, "900 K": 1e+21}, "seebeck_coefficient_at_that_power_factor_microvolt_per_K": {"300 K": -144, "600 K": -177, "900 K": -192}, "gap_of_these_bands_eV": 1.45}, "ground_state": {"method": "r²SCAN", "program": "dft", "energy_above_hull_meV_per_atom": 9, "magnetic_order": "none"}, "notes_on_the_results": {"notes": ["The undoped crystal's own electrons and holes change the coefficient by 10 μV/K or more up to 10¹⁸ per cm³ at 900 K, and the second set's often at heavier doping and lower temperature too. Those values hang on the gap, and on giving electrons and holes the same relaxation time. r²SCAN usually makes a gap too narrow. HSE06 gives these bands a gap of 3.15 eV.", "The bands have a gap of 1.45 eV, against a gap of 1.47 eV without spin–orbit coupling.", "Within 0.3 eV of their bottom, the conduction bands have minima at the zone-boundary point k = (1, 0, 0) (one valley). Here k is in the reciprocal axes of the conventional cell. Valleys with a barrier of under 15 meV between them count as one.", "The undoped values hang on the gap, and the coefficient above all on the assumption that electrons and holes have the same relaxation time. At 300 and 600 K the gap is too wide for the sums to give them.", "The highest power factor is sought among the dopings of 10¹⁷ to 10²¹ per cm³ that give the coefficient the carriers' own sign, and leave the Fermi level within 0.5 eV of the gap. At 900 K it is still rising at one of those limits.", "The remaining notes are on the crystal's structure and ground state.", "The crystal lies 9 meV per atom above another structure of this formula, one from OQMD in space group P4_2/m."], "on_the_method": {"known_error": "In our only tests with gaps over 1 eV in r²SCAN, on three oxides and TiCoSb, whose gaps reach 2.2 eV, it fell short of all 14 measured coefficients, typically by a third."}}, "run_times": {"this_property": ["r²SCAN+SOC single point with band energies, 2 runs (12 atoms, 63 k-points): 15 s (bands at 73 k-points) and 19 s (bands at 91 k-points) on 16 vCPUs (AMD EPYC).", "BoltzTraP2, band interpolation and Boltzmann transport (12 atoms, 10 bands, 136 irreducible k-points): 6 s on 4 vCPUs (AMD EPYC).", "BoltzTraP2, band interpolation and search for valleys (12 atoms, 10 bands, 136 irreducible k-points): 3 s on 4 vCPUs (AMD EPYC).", "Together these used 9.7 vCPU-minutes."]}}